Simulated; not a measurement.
{"material": "amorphous Mo₆₁Ti₂₆Al₁₃", "nominal_atomic_percent": {"Al": 13.0, "Mo": 61.0, "Ti": 26.0}, "how_its_cells_were_made": "The learned potential PET-MAD-S 1.6 cooled 6 melts of about 100 atoms (starting temperature 2200 to 2500 K) at 25 to 230 K/ps, with its pressure corrected to DFT's, to 45% of their starting temperature, and then to 300 K in a few ps. VASP, in r²SCAN at one k-point, without spin, then relaxed each glass's atoms and volume at 0 K. So fast a quench leaves more disorder than a real glass has, and the composition may really crystallise or unmix.", "cell": "Number 4 of 6. One cell's values scatter about the glass's.", "atoms_in_the_cell": {"Al": 14, "Mo": 62, "Ti": 26}, "structure": {"method": "A learned potential's quench, relaxed in r²SCAN by VASP.", "cubic_cell_side_angstrom": 11.806, "positions_angstrom": {"Al": [[2.08, 5.41, 8.79], [5.28, 10.16, 0.07], [7.04, 4.93, 8.32], [5.19, 3.47, 2.55], [7.97, 7.51, 5.13], [8.84, 10.13, 8.47], [6.48, 8.08, 9.6], [10.38, 11.29, 2.52], [6.8, 7.82, 2.76], [4.15, 2.14, 0.47], [1.09, 0.18, 6.44], [11.57, 2.41, 6.74], [5.97, 6.58, 6.75], [0.87, 7.66, 5.96]], "Mo": [[1.53, 6.69, 1.58], [0.75, 7.62, 10.75], [9.25, 4.74, 0.65], [2.88, 8.96, 0.65], [8.12, 0.71, 3.52], [4.71, 9.33, 2.43], [10.6, 3.85, 4.6], [2.96, 11.41, 1.44], [10.15, 9.78, 0.35], [7.21, 2.56, 7.43], [8.23, 7.59, 0.42], [11.03, 0.98, 4.53], [9.01, 10.48, 4.89], [1.46, 2.71, 4.69], [3.3, 1.78, 2.99], [4.05, 6.46, 2.52], [9.0, 2.03, 5.61], [4.52, 8.65, 7.63], [5.01, 1.39, 8.18], [4.62, 3.98, 7.14], [7.52, 0.1, 6.81], [6.72, 5.43, 1.62], [2.38, 2.57, 7.56], [1.38, 11.57, 3.7], [4.03, 11.13, 4.02], [7.85, 4.72, 5.73], [10.1, 8.59, 6.49], [0.28, 9.77, 7.83], [6.53, 10.5, 4.29], [2.38, 8.48, 3.68], [9.72, 2.41, 2.36], [10.06, 5.73, 10.19], [10.37, 6.18, 5.61], [1.52, 5.65, 4.11], [8.85, 0.49, 0.53], [0.01, 3.64, 9.09], [3.8, 8.87, 10.06], [0.86, 4.81, 6.49], [1.08, 10.15, 10.37], [11.69, 9.95, 4.86], [2.56, 9.76, 5.9], [2.14, 8.05, 8.33], [10.32, 8.42, 9.97], [3.32, 1.1, 5.72], [7.82, 0.96, 9.75], [5.97, 0.64, 11.17], [3.59, 4.06, 4.67], [7.17, 5.56, 10.85], [0.77, 1.07, 9.17], [7.71, 3.5, 3.32], [5.47, 7.5, 0.24], [3.03, 6.33, 11.31], [4.81, 4.72, 0.09], [7.55, 10.37, 1.74], [8.67, 3.45, 9.85], [5.03, 8.48, 4.98], [10.5, 11.38, 10.04], [9.78, 1.68, 8.44], [1.54, 2.21, 11.68], [10.72, 7.0, 0.91], [3.23, 11.73, 10.73], [11.47, 7.3, 3.55]], "Ti": [[0.6, 4.9, 11.35], [11.54, 4.62, 2.24], [5.79, 1.95, 4.95], [4.67, 6.08, 9.27], [7.91, 10.09, 10.93], [5.77, 10.77, 9.13], [2.62, 4.13, 1.76], [8.59, 7.09, 8.05], [5.89, 5.5, 4.28], [7.33, 2.79, 0.52], [9.74, 4.34, 7.4], [0.48, 1.96, 2.28], [2.99, 3.32, 10.12], [11.44, 6.64, 8.22], [10.41, 11.61, 6.94], [6.99, 9.28, 6.87], [10.62, 2.41, 11.31], [5.06, 11.14, 6.5], [2.92, 11.14, 8.27], [8.91, 5.91, 3.06], [5.7, 0.55, 2.13], [9.47, 8.7, 2.91], [3.37, 6.57, 5.9], [5.79, 3.17, 9.87], [0.35, 0.05, 0.39], [0.47, 9.35, 1.87]]}}, "density": {"method": "The volume that VASP's r²SCAN gave after the learned potential's quench.", "known_error": "Against 31 measured amorphous metals it was 3% high on average, and its root-mean-square error in a change was 9%.", "g_per_cm3": 7.64}, "resistivity": {"method": "Calculated by the Kubo–Greenwood formula, in r²SCAN without spin, by our plane-wave PAW DFT code, at 500 eV on a shifted 3×3×3 mesh. The formula's delta function is broadened to a half-width of 0.1 eV at 1/e of its height. The conductivity is averaged over the axes. The structure is VASP's relaxed one, with no thermal motion, so the temperature enters only by the Fermi function. Spin–orbit coupling, localisation beyond the cell, and a real sample's impurities, voids and surfaces are left out.", "known_error": "It narrowly missed our bar on 93 measured amorphous metals with under 40% of Mn, Fe and Co. It was about 10% low on average, and the root-mean-square error of the logarithm was 26% (32% among films), against 53% for one constant. By a split made afterwards, the 71 that are based on transition metals give 21% against 28%, with 83% of clearly different pairs in the right order, where our bar is 85%. All ten that measure over 300 µΩ cm came out at 0.4 to 0.7 of that. Only one of the 93 held nitrogen, and none was a boride or phosphide of an early transition metal.", "cautions": ["Some of these results are doubtful; see the notes after them."], "at_300_k_microohm_cm": 136.0, "at_other_broadenings_microohm_cm": {"0.05 eV": 137.0, "0.2 eV": 136.0, "0.4 eV": 130.0}, "notes_on_the_results": {"cautions": ["In this cell, Bragg reflections are stronger than in most of our glasses, and such partial order can lower the resistivity.", "Among the checked alloys that were calculated at 100 to 200 µΩ cm, one constant did as well as this method (22%), so a small difference from another such alloy may not be real."]}}, "density_of_states": {"method": "Our sums over the same levels, in r²SCAN without spin, by our plane-wave PAW DFT code, each broadened by exp(−x²/s²) with s = 0.15 eV, and counting both spins.", "known_error": "It wasn't checked against measurements. A measured Sommerfeld coefficient is larger than the bare one, by the electrons' coupling to vibrations and spins.", "at_the_fermi_level_per_ev_and_atom": 0.82}, "run_times": ["r²SCAN ground state and Kubo–Greenwood sums in our DFT code (102 atoms): 275 s on 16 vCPUs (AMD EPYC)."]}